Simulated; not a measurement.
{"material": "amorphous SiO₂/largely crystalline HfO₂ with an oxide layer of 50% In and 50% Th", "family": "dipole layers between amorphous silica and largely crystalline hafnia", "design": {"dopant": "Th", "codopant": "In", "share": 50}, "added_cations_1e14_per_cm2": {"In": 3.63, "Th": 3.63}, "method": "Learned potentials made this structure. NEP89 quenched the two films, and PET-MAD relaxed them, and then, with every mass set to 25 u, melted the middle of the stack at 5000 K, held it at 3200 K for 4.5 ps, cooled it to 1400 K in 9 ps and then to 100 K, and relaxed it. r²SCAN at 500 eV (PAW, Γ point, dipole correction) then relaxed it for up to 12 steps, towards 0.12 eV/Å. Atoms tagged 0 stayed where the potentials put them, and those tagged 2 moved as one body. The undoped stacks' and crystalline oxides' values were calculated beforehand in the DFT code, with the same PAW files. A threshold shift is the vacuum step of a blank, which is the same stack with a layer of HfO₂, less this stack's.", "check_against_measurements": "This method missed its check: for six elements, differences between mean shifts were 0.32 V off, where 0.25 was allowed and predicting no change gives 0.44. That supports a large change's direction, and not its size. The other quantities are unchecked. No measured shift was compared for In. No measured shift was compared for Th.", "limits": "There is no silicon channel, gate metal or fixed charge, and the layer was put at the interface by hand. The potentials have no explicit long-range electrostatics. PET-MAD's energies favour large dipoles more than r²SCAN's do, so it probably exaggerates differences between layers. The slab's free faces can set its gap. The melt's height is fixed by an assumed volume for each oxide, which the added thickness mostly repeats.", "note": "This is one small glass. Its step scatters from glass to glass by 0.6 to 1.2 V, depending on the layer, so only the mean of many is a prediction. A state's shares are as the DFT code divides it among the atoms, and another division would give other shares.", "zero_of_the_shifts": "The blank only adds HfO₂ to HfO₂, which should shift nothing, yet its vacuum step lies 0.26 ± 0.05 V from that of the stack with no layer, for an unknown cause. So the zero of these shifts is unsure by about that much, and those from the blank were mostly more negative than the measured ones. This layer's mean shift is negative from the blank and positive from the stack with no layer, so the calculation doesn't show which way it moves a threshold.", "threshold_shift_of_all_cells_V": {"mean": -0.2, "standard_error": 0.065, "cells": 126, "mean_from_the_stack_with_no_layer": 0.063}, "r2SCAN": {"vacuum_step_hafnia_less_silica_eV": -2.736, "slab_gap_eV": 3.508, "highest_filled_state_shares": {"Si": 0.03, "O": 0.96, "Hf": 0.0, "In": 0.0, "Th": 0.0}, "lowest_empty_state_shares": {"Si": 0.02, "O": 0.51, "Hf": 0.27, "In": 0.16, "Th": 0.04}, "threshold_shift_V": 0.804, "largest_force_left_eV_per_angstrom": 0.084, "dopants": {"In": {"effective_coordination_number": 4.77, "oxygen_bond_angstrom": 2.129, "share_of_its_oxygens_on_Si": 0.58, "share_of_its_oxygens_on_Hf": 0.37}, "Th": {"effective_coordination_number": 5.57, "oxygen_bond_angstrom": 2.348, "share_of_its_oxygens_on_Si": 0.43, "share_of_its_oxygens_on_Hf": 0.43}}, "Si_O_Si_bridges": 38, "oxygens_on_one_Si": 20, "O_O_bonds": 0}, "structure_from_the_learned_potentials": {"cell_angstrom": [10.5, 10.5, 29.0], "elements": "Si O O O O Si Si O O O Si O Si O O Si Si O Si Si O O O O O O O Si O O Si O O O O O O O Si O Si Si O O Si O Si O O O O Si O O O O Si O O O Si O O Si O O Si O O Si Si Si O Hf Hf O O O O O O O O Hf O Hf O O O O O Hf O Hf O Hf O O O O O Hf Hf O O Hf Hf O O O O O Hf Hf O O O O Hf Hf O O O O Hf Hf O O O O Hf Hf O O Hf Hf O Hf Hf O O O Hf O In Th In O O Th O In O Th O O In O O O O O O O Th O", "tags": "0000010110110111001010101011001011000011011001010110110111100001101001002212221211111122212121211221211122121112221111221221121112222221122122111111111111111111111111", "positions_angstrom": [[2.89, 8.423, 5.653], [7.888, 6.806, 6.002], [8.286, 2.009, 6.98], [9.665, 8.575, 5.505], [4.387, 8.602, 5.078], [9.262, 5.251, 9.695], [6.776, 9.222, 8.535], [4.586, 3.45, 10.255], [2.896, 5.029, 13.73], [8.072, 8.752, 7.671], [1.145, 2.744, 12.063], [8.142, 7.784, 11.949], [1.938, 3.24, 6.72], [6.895, 10.401, 9.579], [6.91, 6.784, 14.567], [8.02, 7.068, 10.52], [1.843, 8.073, 8.194], [3.144, 2.26, 6.241], [5.614, 7.103, 13.638], [1.388, 6.0, 6.195], [6.653, 2.178, 10.4], [4.971, 0.527, 5.488], [1.303, 9.162, 12.175], [1.742, 9.541, 5.296], [10.1, 3.862, 9.64], [8.966, 5.626, 8.19], [9.673, 6.779, 10.197], [10.367, 2.992, 16.448], [0.643, 9.047, 7.653], [0.4, 2.81, 6.416], [6.737, 0.564, 16.055], [2.182, 4.626, 5.958], [3.844, 8.902, 11.51], [7.801, 5.39, 10.502], [7.006, 9.18, 5.243], [5.868, 2.868, 5.932], [1.496, 6.551, 7.727], [10.315, 5.756, 5.898], [2.338, 8.288, 11.32], [6.912, 7.878, 9.604], [8.16, 8.385, 6.077], [6.84, 0.69, 10.985], [8.072, 0.456, 11.999], [10.125, 0.452, 6.026], [8.85, 5.644, 6.566], [10.215, 2.639, 12.746], [0.329, 9.528, 6.115], [2.086, 8.309, 9.731], [4.987, 1.571, 7.992], [1.24, 2.064, 10.564], [1.516, 4.308, 11.776], [9.874, 1.693, 6.997], [6.88, 3.375, 13.492], [5.455, 0.433, 11.848], [2.157, 7.042, 5.218], [8.949, 5.769, 16.331], [4.749, 9.676, 12.582], [2.379, 6.734, 11.747], [5.404, 5.976, 12.5], [5.635, 9.435, 7.408], [4.702, 1.822, 6.399], [6.578, 3.609, 8.294], [3.113, 8.473, 7.27], [1.751, 5.614, 12.719], [2.32, 2.008, 12.94], [1.97, 3.516, 8.305], [0.689, 2.693, 9.202], [10.328, 1.296, 8.482], [8.047, 4.34, 6.102], [5.584, 2.694, 9.214], [7.188, 3.207, 6.824], [5.518, 9.542, 5.795], [3.451, 2.058, 22.094], [10.45, 0.588, 23.487], [0.05, 10.068, 16.118], [6.946, 2.057, 22.099], [5.195, 4.545, 23.864], [5.201, 6.986, 23.915], [3.33, 8.977, 18.024], [5.202, 9.794, 23.86], [8.96, 3.018, 15.569], [6.719, 6.09, 17.992], [8.947, 0.634, 19.722], [3.251, 10.128, 19.753], [5.186, 3.396, 20.167], [10.303, 4.568, 19.726], [10.447, 4.585, 21.907], [10.445, 7.309, 22.102], [10.455, 9.836, 21.903], [8.631, 3.322, 20.231], [1.703, 9.792, 23.858], [5.177, 7.403, 18.64], [3.448, 4.586, 21.909], [3.558, 4.693, 19.779], [10.448, 2.06, 22.101], [6.942, 4.826, 19.744], [3.951, 4.073, 17.89], [3.448, 7.306, 22.105], [8.696, 4.545, 23.863], [4.553, 7.164, 16.777], [6.952, 7.305, 22.096], [3.911, 8.928, 15.819], [7.095, 9.913, 19.829], [1.68, 8.57, 20.197], [1.702, 1.733, 23.911], [3.451, 0.587, 23.486], [5.131, 2.454, 18.171], [8.694, 6.989, 23.922], [5.149, 8.968, 20.192], [8.651, 5.856, 19.799], [1.004, 3.968, 15.91], [3.454, 9.831, 21.904], [6.949, 5.839, 23.491], [8.697, 3.175, 22.389], [5.324, 5.986, 20.111], [5.998, 1.994, 16.349], [1.944, 9.682, 15.601], [0.449, 6.211, 13.475], [6.947, 0.59, 23.49], [8.698, 8.425, 22.387], [3.915, 1.063, 18.658], [1.696, 4.541, 23.863], [8.702, 9.798, 23.855], [3.185, 6.518, 19.095], [1.762, 7.555, 18.253], [1.698, 8.422, 22.387], [7.024, 3.576, 18.094], [1.559, 0.675, 19.898], [0.245, 1.442, 16.722], [5.196, 1.738, 23.917], [5.197, 3.177, 22.389], [5.201, 8.423, 22.388], [1.692, 6.984, 23.917], [6.949, 9.835, 21.906], [10.444, 5.837, 23.492], [8.345, 2.022, 18.453], [0.344, 6.19, 18.63], [1.699, 3.175, 22.387], [3.445, 5.837, 23.494], [8.752, 8.662, 20.217], [8.696, 1.738, 23.916], [6.949, 4.583, 21.908], [0.06, 9.965, 19.87], [1.698, 3.892, 20.159], [8.493, 1.999, 13.521], [8.694, 7.336, 17.956], [1.799, 0.098, 13.523], [9.254, 8.515, 15.774], [6.834, 8.649, 18.322], [4.884, 3.883, 12.515], [4.199, 7.437, 14.399], [3.514, 5.601, 15.696], [6.556, 1.213, 19.158], [8.405, 8.981, 13.652], [5.033, 4.433, 15.028], [9.908, 3.418, 18.014], [0.266, 5.832, 15.419], [5.952, 8.662, 13.08], [7.378, 0.43, 14.564], [8.076, 0.505, 17.043], [1.891, 6.819, 16.336], [3.888, 10.089, 13.897], [5.584, 9.912, 16.18], [10.185, 0.006, 14.177], [7.077, 4.57, 15.692], [0.183, 9.029, 18.011]]}, "structure_after_r2SCAN": {"cell_angstrom": [10.5, 10.5, 29.0], "elements": "Si O O O O Si Si O O O Si O Si O O Si Si O Si Si O O O O O O O Si O O Si O O O O O O O Si O Si Si O O Si O Si O O O O Si O O O O Si O O O Si O O Si O O Si O O Si Si Si O Hf Hf O O O O O O O O Hf O Hf O O O O O Hf O Hf O Hf O O O O O Hf Hf O O Hf Hf O O O O O Hf Hf O O O O Hf Hf O O O O Hf Hf O O O O Hf Hf O O Hf Hf O Hf Hf O O O Hf O In Th In O O Th O In O Th O O In O O O O O O O Th O", "tags": "0000010110110111001010101011001011000011011001010110110111100001101001002212221211111122212121211221211122121112221111221221121112222221122122111111111111111111111111", "positions_angstrom": [[2.89, 8.423, 5.653], [7.888, 6.806, 6.002], [8.286, 2.009, 6.98], [9.665, 8.575, 5.505], [4.387, 8.602, 5.078], [9.254, 5.228, 9.684], [6.776, 9.222, 8.535], [4.547, 3.424, 10.207], [2.889, 5.016, 13.718], [8.072, 8.752, 7.671], [1.225, 2.81, 11.99], [8.055, 7.651, 11.942], [1.938, 3.24, 6.72], [6.891, 10.414, 9.56], [6.859, 6.817, 14.456], [7.977, 7.012, 10.48], [1.843, 8.073, 8.194], [3.144, 2.26, 6.241], [5.581, 7.11, 13.492], [1.388, 6.0, 6.195], [6.655, 2.219, 10.378], [4.971, 0.527, 5.488], [1.251, 9.138, 12.19], [1.742, 9.541, 5.296], [10.107, 3.85, 9.651], [8.966, 5.626, 8.19], [9.641, 6.755, 10.204], [10.423, 2.991, 16.365], [0.643, 9.047, 7.653], [0.4, 2.81, 6.416], [6.661, 0.495, 15.865], [2.182, 4.626, 5.958], [3.784, 9.053, 11.406], [7.769, 5.343, 10.443], [7.006, 9.18, 5.243], [5.868, 2.868, 5.932], [1.496, 6.551, 7.727], [10.315, 5.756, 5.898], [2.32, 8.324, 11.304], [6.89, 7.874, 9.591], [8.16, 8.385, 6.077], [6.865, 0.735, 10.937], [8.137, 0.471, 11.892], [10.125, 0.452, 6.026], [8.85, 5.644, 6.566], [10.302, 2.8, 12.705], [0.329, 9.528, 6.115], [2.015, 8.305, 9.736], [4.987, 1.571, 7.992], [1.265, 2.049, 10.537], [1.694, 4.334, 11.64], [9.874, 1.693, 6.997], [7.02, 3.396, 13.404], [5.497, 0.49, 11.826], [2.157, 7.042, 5.218], [9.007, 5.808, 16.153], [4.74, 9.729, 12.495], [2.485, 6.792, 11.762], [5.405, 5.948, 12.39], [5.635, 9.435, 7.408], [4.702, 1.822, 6.399], [6.578, 3.609, 8.294], [3.113, 8.473, 7.27], [1.827, 5.618, 12.637], [2.381, 2.054, 12.878], [1.97, 3.516, 8.305], [0.692, 2.684, 9.182], [10.328, 1.296, 8.482], [8.047, 4.34, 6.102], [5.57, 2.697, 9.183], [7.188, 3.207, 6.824], [5.518, 9.542, 5.795], [3.406, 2.147, 21.864], [10.405, 0.677, 23.257], [0.014, 10.111, 15.965], [6.901, 2.147, 21.868], [5.15, 4.634, 23.634], [5.156, 7.076, 23.685], [3.294, 9.03, 17.813], [5.157, 9.884, 23.63], [8.998, 2.96, 15.524], [6.722, 6.157, 17.81], [8.915, 0.729, 19.46], [3.227, 10.188, 19.523], [5.139, 3.461, 19.92], [10.259, 4.651, 19.528], [10.402, 4.675, 21.677], [10.4, 7.398, 21.872], [10.41, 9.926, 21.673], [8.564, 3.397, 20.006], [1.658, 9.881, 23.628], [5.169, 7.447, 18.453], [3.403, 4.676, 21.678], [3.511, 4.753, 19.553], [10.403, 2.15, 21.871], [6.919, 4.868, 19.5], [3.895, 4.174, 17.625], [3.403, 7.396, 21.874], [8.651, 4.634, 23.632], [4.502, 7.14, 16.636], [6.908, 7.394, 21.865], [3.842, 8.895, 15.633], [7.07, 10.011, 19.596], [1.636, 8.652, 19.988], [1.657, 1.823, 23.68], [3.406, 0.677, 23.255], [5.093, 2.51, 17.919], [8.649, 7.079, 23.692], [5.11, 9.046, 19.984], [8.612, 5.928, 19.602], [1.069, 3.943, 15.813], [3.409, 9.921, 21.673], [6.904, 5.928, 23.261], [8.652, 3.264, 22.159], [5.291, 6.028, 19.907], [5.896, 1.9, 16.164], [1.879, 9.708, 15.432], [0.442, 6.126, 13.303], [6.902, 0.679, 23.259], [8.653, 8.514, 22.156], [3.879, 1.14, 18.449], [1.651, 4.631, 23.633], [8.657, 9.887, 23.624], [3.141, 6.588, 18.951], [1.737, 7.611, 18.07], [1.653, 8.512, 22.156], [6.989, 3.627, 17.815], [1.547, 0.746, 19.703], [0.21, 1.438, 16.751], [5.151, 1.828, 23.687], [5.152, 3.267, 22.159], [5.156, 8.512, 22.158], [1.647, 7.073, 23.686], [6.904, 9.924, 21.676], [10.399, 5.927, 23.262], [8.317, 2.078, 18.141], [0.313, 6.26, 18.442], [1.654, 3.265, 22.157], [3.4, 5.926, 23.264], [8.722, 8.761, 20.0], [8.651, 1.827, 23.686], [6.904, 4.672, 21.677], [0.027, 10.075, 19.645], [1.662, 3.956, 19.958], [8.616, 1.972, 13.444], [8.667, 7.399, 17.75], [1.781, 0.167, 13.408], [9.246, 8.564, 15.588], [6.812, 8.708, 18.138], [4.906, 3.838, 12.443], [4.17, 7.435, 14.246], [3.541, 5.469, 15.69], [6.529, 1.307, 18.916], [8.384, 9.016, 13.488], [5.085, 4.389, 14.877], [9.914, 3.499, 17.871], [0.332, 5.814, 15.262], [5.919, 8.665, 12.925], [7.305, 0.422, 14.378], [8.006, 0.472, 16.848], [1.907, 6.851, 16.179], [3.88, 10.134, 13.81], [5.564, 9.799, 15.997], [10.118, 0.201, 14.071], [7.158, 4.624, 15.411], [0.136, 9.063, 17.828]]}, "run_times": ["melt and quench of 2 cells with the learned potential PET-MAD, 64 runs (166 atoms): 2,127 to 7,478 s each on 4 vCPUs (AMD EPYC, Intel Xeon).", "r²SCAN relaxation, 128 runs (166 atoms): 109 to 1,569 s each on 16 vCPUs (AMD EPYC, Intel Xeon).", "HSE06 single point, 4 runs (166 atoms): 486 to 1,029 s each on 16 vCPUs (AMD EPYC, Intel Xeon)."]}